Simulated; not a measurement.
{"formula": "PdAuSn4", "space_group": "P4/mmm", "property": "Mössbauer parameters", "of": {"nucleus": "119Sn"}, "method": {"name": "r²SCAN", "program": "dft", "known_error": "In our tests its isomer shifts missed 27 measured ones by 0.12 mm/s on average, and its splittings were typically a quarter off, and too large for tin(II)."}, "notes": ["The parameters are for atoms at rest. Velocities are for the γ ray of 23.87 keV. The splitting has the sign of eQVzz, for the excited level's tabulated quadrupole moment Q of −132 mb (Stone, IAEA, INDC(NDS)-0833, 2021).", "The isomer shift is against CaSnO₃ or SnO₂, from the density at the nucleus by a straight line that is fitted to the measured shifts of 27 sites. How well it ranks similar crystals hasn't been tested.", "Spin–orbit coupling is left out, which can move the gradients at and beside Au and Sn. In our tests it moved some heavy elements' by next to nothing, and Bi's in Bi₂Se₃ by over half.", "Where the asymmetry is near 1, the signs and Vzz's axis say little.", "The remaining notes are on the crystal's structure and ground state.", "r²SCAN puts grey tin, the reference for Sn, about 0.1 eV per atom too far below white tin, the metal (against the real difference in Mehl et al., arXiv:2010.07168). So a metal's formation energy can be about 0.1 eV too high for each Sn atom, as our fit to measured intermetallics also finds, with a wide scatter. That changes its energy above the hull only where elemental Sn is a competing phase."], "structure": {"cell": {"a": 4.664, "c": 6.642}, "sites": [["Pd", "1a", 0, 0, 0], ["Au", "1d", 0.5, 0.5, 0.5], ["Sn", "4i", 0, 0.5, 0.2417]], "relaxed_in": "r²SCAN", "starting_structure": "a calculated one from the Alexandria database"}, "values": {"sites": {"Sn": {"isomer_shift_mm_per_s": 2.43, "quadrupole_splitting_mm_per_s": 0.44, "Vzz_1e21_V_per_m2": -4.69, "asymmetry": 0.92, "Vzz_axis": "at right angles to c"}}}, "ground_state": {"method": "r²SCAN", "program": "dft", "energy_above_hull_meV_per_atom": 34, "magnetic_order": "none"}, "notes_on_the_results": {"notes": ["By Löwdin's projections, Sn's valence shell holds 1.58 s and 2.51 p electrons, of which the p orbital along the axis of Vzz holds 0.84 electrons, and the two across it 0.83 each on average. These counts move charge from anions to cations, so they compare only between sites with like neighbours, and to about 0.03 electron. In our tests an imbalance of under 0.2 electron followed the gradient poorly. In a few test crystals an s electron was worth about +3.6 mm/s of shift, and a p electron −0.4."]}, "run_times": {"this_property": ["r²SCAN single point with electric field gradients (6 atoms, 2,704 k-points): 10 s on 16 vCPUs (AMD EPYC).", "r²SCAN single point with electric field gradients (6 atoms, 1,280 k-points): 18 s on 4 vCPUs (AMD EPYC).", "r²SCAN single point (6 atoms, 640 k-points): 16 s on 4 vCPUs (AMD EPYC).", "Together these used 4.9 vCPU-minutes."]}}